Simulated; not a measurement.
{"subject": "Diffusion of Mg along the coincidence interface of Cu(111) with Ti(0001)", "series": ["Solutes and the host's own atoms diffusing along the coincidence interface of Cu(111) with Ti(0001), in which the moving element changes", "Diffusion of Mg along interfaces of Cu (fcc), in which the liner or cap changes"], "method": "Plane-wave PAW r²SCAN, at a cutoff of 450 eV, with no spin–orbit coupling, zero-point energy, tunnelling or entropy. The periodic cell has 120 sites and one defect, 8.8 Å from its images. Its size is fixed, as are the atoms at its second interface, 14.7 Å away through the Cu and 9.2 Å on the other side. The perfect crystal's cell has 108 sites, and meshes that are about as dense. A learned potential proposed the defect's forms and the hops between them, some of several atoms at once, from 4.5 Å into the Cu, where heights are negative, to 1.0 Å beyond the interface. The guest wasn't tried on the sites of the Ti or inside that, where it may lie lower. An optimiser of ours then relaxed on r²SCAN's forces the forms that might be lowest, and the forms and saddles of the lowest routes, aiming at 0.03 eV/Å, on 6 k-points and with a Gaussian smearing of 0.25 eV. Those runs had no spin. It passed by those of the host's hops that the potential, corrected by the case's DFT results, put about 0.3 eV or more under their route's top. Hops in which atoms pass from site to site in a ring round the cell were left out. Each relaxed hop was traced from end to end, in steps that move no atom by more than about 1 Å, so a short one may have no points but its ends and its top. No frequencies were calculated. Each energy is a single point on 35 k-points, with a search for lower electronic states, extrapolated from a smearing of 0.15 eV. There the program solves a few k-points and interpolates to the rest, and the search's trials take a coarser mesh. The other methods are such single points on r²SCAN's deciding structures, on 35 k-points, scaled to their own volume of Cu: PBEsol (360 eV, lengths × 0.9964) and RPBE (360 eV, lengths × 1.0269). Lengths, charges and moments are r²SCAN's. A route is a chain of hops that carries Mg on without end, at least partly along the named direction, and its migration barrier is its highest point over that defect's lowest form. A guest and its vacancy or extra atom travel together, within about half the cell's width, so routes on which they part are left out. Each activation energy counts from the lowest state in its own cell, so where the interface binds the mover it can have a higher one than the crystal and still carry more. An activation energy adds the cost of forming that defect from the lowest state of Mg in the same cell, with the host's atoms taken from or given to the perfect crystal.", "known_errors": "In random cases without a gap, a second search, twice as hard and on another potential, changed the easiest direction's value by 0.03 eV on average (2% of the mean value), and by over 0.1 eV in 4 of 32, and the other direction's by 0.02 eV on average (1% of the mean value), and by over 0.1 eV in 3 of 32. In tests, mostly of metals' grain boundaries, a new search in a cell of about twice the area changed the easiest direction's value by 0.15 eV on average (8% of the mean value), and by over 0.1 eV in 7 of 12, and the other direction's by 0.13 eV on average (6% of the mean value), and by over 0.1 eV in 3 of 11. One ordered boundary or interface at 0 K isn't a real one, which is more disordered and has many routes.", "lab_check": "This sort missed its lab check, of activation energies along wires' interfaces. Differences between liners or caps were off by 0.39 eV, or 128% of their measured size. Real liners and caps are often amorphous, and ours are crystals.", "clean_interface": {"method": "r²SCAN", "surface_cells_of_wire_and_partner": [4, 3], "angle_between_their_shortest_lattice_vectors_deg": 30.0, "wire_strain_percent": 0, "partner_principal_strains_percent": [-0.6, -0.6], "wire_thickness_A": 14.7, "partner_thickness_A": 9.2, "wire_atoms_in_a_full_layer": 12, "wire_atoms_added_at_the_interface": 0, "wires_outer_layers": [{"atoms": 12, "spacing_from_the_partners_first_layer_A": 2.27}], "pairs_across_the_interface": {"Cu-Ti": {"shortest_A": 2.49, "within_3.5_A": {"pairs_per_nm2": 54.2, "mean_A": 2.88}}}, "work_of_separation_J_m2": 3.37, "work_of_parting_one_layer_within_the_wire_J_m2": 2.93, "found_by": "learned potentials' searches over translations and the number of the wire's atoms, with the lowest forms relaxed in r²SCAN. The orientation and termination were chosen, and the interface was kept sharp."}, "doubts": ["Some of these results are doubtful; see the notes after them."], "in_the_perfect_crystal": [{"defect": "Mg on a site", "searched": {"PET-MAD": {"starts": 5, "forms": 1}, "r²SCAN": {"forms": 1}}, "forms": [{"form": "A", "Mg": {"neighbours_A": {"Cu": [2.58, 2.58, 2.58, 2.58, 2.58, 2.58, 2.58, 2.58, 2.58, 2.58, 2.58, 2.58]}, "next_atom_beyond_those_A": 3.57, "Voronoi_volume_A3": 12.2, "from_the_nearest_Cu_site_A": 0.0, "Bader_charge_e": 1.59}, "over_the_lowest_form_eV": {"r²SCAN": 0.0}}], "lowest_form_over_the_lowest_state_of_Mg_here_eV": {"r²SCAN": 0.0, "PBEsol": 0.0, "RPBE": 0.0}}, {"defect": "Mg in place of Cu, with one Cu vacancy", "searched": {"PET-MAD": {"starts": 20, "forms": 6, "paths": 9}, "r²SCAN": {"forms": 2, "paths": 2, "further_tops_looked_at": 1}}, "forms": [{"form": "A", "Mg": {"neighbours_A": {"Cu": [2.53, 2.53, 2.53, 2.53, 2.57, 2.57, 2.66, 2.66, 2.66, 2.66, 2.74]}, "next_atom_beyond_those_A": 3.36, "Voronoi_volume_A3": 13.7, "from_the_nearest_Cu_site_A": 0.22, "Bader_charge_e": 1.58}, "emptiest_Cu_site_before_it_was_emptied": {"neighbours_A": {"Cu": [2.53, 2.53, 2.53, 2.53, 2.53, 2.53, 2.53, 2.53, 2.53, 2.53, 2.53, 2.53]}, "next_atom_beyond_those_A": 3.58, "Voronoi_volume_A3": 11.4}, "nearest_atom_to_that_site_now_A": 2.31, "Mg_to_that_A": 2.31, "over_the_lowest_form_eV": {"r²SCAN": 0.0}}, {"form": "B", "Mg": {"neighbours_A": {"Cu": [2.57, 2.58, 2.58, 2.58, 2.58, 2.58, 2.58, 2.59, 2.59, 2.59, 2.59, 2.59]}, "next_atom_beyond_those_A": 3.55, "Voronoi_volume_A3": 12.2, "from_the_nearest_Cu_site_A": 0.02, "Bader_charge_e": 1.59}, "emptiest_Cu_site_before_it_was_emptied": {"neighbours_A": {"Cu": [2.53, 2.53, 2.53, 2.53, 2.53, 2.53, 2.53, 2.53, 2.53, 2.53, 2.53, 2.53]}, "next_atom_beyond_those_A": 3.58, "Voronoi_volume_A3": 11.4}, "nearest_atom_to_that_site_now_A": 2.46, "Mg_to_that_A": 4.36, "over_the_lowest_form_eV": {"r²SCAN": 0.14}}], "lowest_form_over_the_lowest_state_of_Mg_here_eV": {"r²SCAN": 1.02, "PBEsol": 1.09, "RPBE": 0.89}, "main_hops": [{"hop": 1, "between_forms": ["A", "A"], "atoms_that_move_A": [["Mg", 2.08]], "Mg_at_the_top": {"neighbours_A": {"Cu": [2.42, 2.42, 2.42, 2.42, 2.77, 2.77, 2.77, 2.77]}, "next_atom_beyond_those_A": 3.29, "Voronoi_volume_A3": 15.1, "Bader_charge_e": 1.58}, "top_over_its_two_ends_eV": {"r²SCAN": [0.35, 0.35]}, "top_over_the_lowest_form_eV": {"r²SCAN": 0.35}}, {"hop": 2, "between_forms": ["A", "B"], "atoms_that_move_A": [["Cu", 2.44]], "Cu_at_the_top": {"neighbours_A": {"Cu": [2.33, 2.34, 2.34, 2.34]}, "next_atom_beyond_those_A": 2.7, "Voronoi_volume_A3": 14.4, "Bader_charge_e": 0.04}, "top_over_its_two_ends_eV": {"r²SCAN": [0.77, 0.63]}, "top_over_the_lowest_form_eV": {"r²SCAN": 0.77}}], "lowest_route_in_any_direction": {"hops_in_a_repeat": 7, "repeat_A": 2.53, "highest_hop": 2, "migration_barrier_eV": {"r²SCAN": 0.77, "PBEsol": 0.79, "RPBE": 0.66}}}, {"defect": "Mg as an interstitial, or on a site beside an interstitial Cu atom", "not_calculated": "The learned potential put this defect's forms, and any routes that it found, over 1 eV above another's."}], "at_the_interface": [{"defect": "Mg on a site", "searched": {"PET-MAD": {"starts": 20, "forms": 4}, "r²SCAN": {"forms": 3}}, "forms": [{"form": "A", "Mg": {"height_A": -3.18, "neighbours_A": {"Cu": [2.55, 2.56, 2.57, 2.57, 2.58, 2.59, 2.6, 2.6, 2.61, 2.63, 2.64, 2.64]}, "next_atom_beyond_those_A": 3.43, "Voronoi_volume_A3": 12.3, "from_the_nearest_Cu_site_A": 0.06}, "over_the_lowest_form_eV": {"r²SCAN": 0.0}}, {"form": "B", "Mg": {"height_A": -3.2, "neighbours_A": {"Cu": [2.55, 2.55, 2.56, 2.59, 2.59, 2.59, 2.6, 2.6, 2.6, 2.6, 2.6, 2.6]}, "next_atom_beyond_those_A": 3.57, "Voronoi_volume_A3": 12.3, "from_the_nearest_Cu_site_A": 0.03}, "over_the_lowest_form_eV": {"r²SCAN": 0.03}}], "lowest_form_over_the_lowest_state_of_Mg_here_eV": {"r²SCAN": 0.0, "PBEsol": 0.0, "RPBE": 0.0}}, {"defect": "Mg in place of Cu, with one Cu vacancy", "searched": {"PET-MAD": {"starts": 96, "forms": 43, "paths": 267}, "r²SCAN": {"forms": 25, "paths": 25, "further_tops_looked_at": 14}}, "forms": [{"form": "A", "Mg": {"height_A": -2.88, "neighbours_A": {"Cu": [2.52, 2.54, 2.55, 2.58, 2.59, 2.6, 2.64, 2.65, 2.73, 2.78, 2.82]}, "next_atom_beyond_those_A": 3.22, "Voronoi_volume_A3": 13.8, "from_the_nearest_Cu_site_A": 0.45, "moment_muB": 0.0}, "emptiest_Cu_site_before_it_was_emptied": {"height_A": -1.15, "neighbours_A": {"Cu": [2.42, 2.5, 2.53, 2.53, 2.54, 2.54, 2.54, 2.58, 2.64], "Ti": [2.49]}, "next_atom_beyond_those_A": 3.13, "Voronoi_volume_A3": 12.5}, "nearest_atom_to_that_site_now_A": 1.79, "Mg_to_that_A": 2.24, "over_the_lowest_form_eV": {"r²SCAN": 0.0}}, {"form": "B", "Mg": {"height_A": -2.91, "neighbours_A": {"Cu": [2.52, 2.53, 2.55, 2.58, 2.59, 2.6, 2.64, 2.65, 2.73, 2.76, 2.78]}, "next_atom_beyond_those_A": 3.24, "Voronoi_volume_A3": 13.7, "from_the_nearest_Cu_site_A": 0.38, "moment_muB": 0.0}, "emptiest_Cu_site_before_it_was_emptied": {"height_A": -1.15, "neighbours_A": {"Cu": [2.42, 2.5, 2.53, 2.53, 2.54, 2.54, 2.54, 2.58, 2.64], "Ti": [2.49]}, "next_atom_beyond_those_A": 3.13, "Voronoi_volume_A3": 12.5}, "nearest_atom_to_that_site_now_A": 1.8, "Mg_to_that_A": 2.44, "over_the_lowest_form_eV": {"r²SCAN": 0.01}}, {"form": "C", "Mg": {"height_A": -3.17, "neighbours_A": {"Cu": [2.52, 2.52, 2.54, 2.61, 2.62, 2.63, 2.64, 2.69, 2.7, 2.71, 2.75]}, "next_atom_beyond_those_A": 3.12, "Voronoi_volume_A3": 13.9, "from_the_nearest_Cu_site_A": 0.32}, "emptiest_Cu_site_before_it_was_emptied": {"height_A": -3.23, "neighbours_A": {"Cu": [2.5, 2.51, 2.52, 2.52, 2.52, 2.53, 2.54, 2.54, 2.54, 2.55, 2.58, 2.59]}, "next_atom_beyond_those_A": 3.49, "Voronoi_volume_A3": 11.5}, "nearest_atom_to_that_site_now_A": 2.22, "Mg_to_that_A": 2.22, "over_the_lowest_form_eV": {"r²SCAN": 0.45}}, {"form": "D", "Mg": {"height_A": -3.18, "neighbours_A": {"Cu": [2.54, 2.54, 2.54, 2.58, 2.59, 2.6, 2.64, 2.65, 2.66, 2.68, 2.75]}, "next_atom_beyond_those_A": 3.28, "Voronoi_volume_A3": 13.7, "from_the_nearest_Cu_site_A": 0.1}, "emptiest_Cu_site_before_it_was_emptied": {"height_A": -3.23, "neighbours_A": {"Cu": [2.51, 2.51, 2.51, 2.53, 2.53, 2.53, 2.54, 2.54, 2.54, 2.55, 2.55, 2.55]}, "next_atom_beyond_those_A": 3.57, "Voronoi_volume_A3": 11.5}, "nearest_atom_to_that_site_now_A": 2.3, "Mg_to_that_A": 2.46, "over_the_lowest_form_eV": {"r²SCAN": 0.55}}, {"form": "E", "Mg": {"height_A": -3.22, "neighbours_A": {"Cu": [2.52, 2.52, 2.55, 2.58, 2.58, 2.59, 2.65, 2.66, 2.67, 2.67, 2.68]}, "next_atom_beyond_those_A": 3.38, "Voronoi_volume_A3": 13.6, "from_the_nearest_Cu_site_A": 0.19}, "emptiest_Cu_site_before_it_was_emptied": {"height_A": -3.23, "neighbours_A": {"Cu": [2.5, 2.51, 2.52, 2.52, 2.52, 2.53, 2.54, 2.54, 2.54, 2.55, 2.58, 2.59]}, "next_atom_beyond_those_A": 3.49, "Voronoi_volume_A3": 11.5}, "nearest_atom_to_that_site_now_A": 2.36, "Mg_to_that_A": 2.36, "over_the_lowest_form_eV": {"r²SCAN": 0.58}}, {"form": "F", "Mg": {"height_A": -3.17, "neighbours_A": {"Cu": [2.55, 2.56, 2.58, 2.58, 2.59, 2.6, 2.6, 2.6, 2.61, 2.63, 2.64, 2.64]}, "next_atom_beyond_those_A": 3.4, "Voronoi_volume_A3": 12.4, "from_the_nearest_Cu_site_A": 0.1}, "emptiest_Cu_site_before_it_was_emptied": {"height_A": -3.23, "neighbours_A": {"Cu": [2.51, 2.51, 2.51, 2.53, 2.53, 2.53, 2.54, 2.54, 2.54, 2.55, 2.55, 2.55]}, "next_atom_beyond_those_A": 3.57, "Voronoi_volume_A3": 11.5}, "nearest_atom_to_that_site_now_A": 2.38, "Mg_to_that_A": 4.33, "over_the_lowest_form_eV": {"r²SCAN": 0.66}}], "main_hops": [{"hop": 1, "between_forms": ["D", "E"], "atoms_that_move_A": [["Mg", 2.27]], "Mg_at_the_top": {"height_A": -3.17, "neighbours_A": {"Cu": [2.39, 2.41, 2.45, 2.47]}, "next_atom_beyond_those_A": 2.73, "Voronoi_volume_A3": 15.4}, "top_over_its_two_ends_eV": {"r²SCAN": [0.43, 0.4]}, "top_over_the_lowest_form_eV": {"r²SCAN": 0.98}}, {"hop": 2, "between_forms": ["one that isn't listed", "A"], "atoms_that_move_A": [["Cu", 2.97]], "Cu_at_the_top": {"height_A": -1.87, "neighbours_A": {"Cu": [2.33, 2.39, 2.39, 2.52, 2.74, 2.8, 2.92], "Mg": [2.44], "Ti": [2.64]}, "next_atom_beyond_those_A": 3.07, "Voronoi_volume_A3": 14.0, "moment_muB": 0.01}, "top_over_the_lowest_form_eV": {"r²SCAN": 1.02}}, {"hop": 3, "between_forms": ["C", "F"], "atoms_that_move_A": [["Cu", 2.31]], "Cu_at_the_top": {"height_A": -3.11, "neighbours_A": {"Cu": [2.32, 2.34, 2.38, 2.41, 2.58, 2.73, 2.8, 2.86]}, "next_atom_beyond_those_A": 2.97, "Voronoi_volume_A3": 14.2}, "top_over_its_two_ends_eV": {"r²SCAN": [0.66, 0.45]}, "top_over_the_lowest_form_eV": {"r²SCAN": 1.11}}], "lowest_route_along_[-101]": {"hops_in_a_repeat": 11, "repeat_A": {"[-101]": 5.06, "[1-21]": 0.0}, "highest_hop": 3, "migration_barrier_eV": {"r²SCAN": 1.11, "PBEsol": 1.13, "RPBE": 0.85}}, "lowest_route_along_[1-21]": {"hops_in_a_repeat": 11, "repeat_A": {"[-101]": 2.53, "[1-21]": 4.38}, "highest_hop": 3, "migration_barrier_eV": {"r²SCAN": 1.11, "PBEsol": 1.13, "RPBE": 0.85}}}, {"defect": "Mg as an interstitial, or on a site beside an interstitial Cu atom", "searched": {"PET-MAD": {"starts": 110, "forms": 33, "paths": 289}, "r²SCAN": {"forms": 5, "paths": 2}}, "forms": [{"form": "A", "Mg": {"height_A": -1.1, "neighbours_A": {"Cu": [2.53, 2.53, 2.55, 2.58, 2.62, 2.67, 2.67, 2.7, 2.72, 2.83], "Ti": [2.89, 2.91, 3.03]}, "next_atom_beyond_those_A": 3.62, "Voronoi_volume_A3": 13.6, "from_the_nearest_Cu_site_A": 0.24}, "Cu_atom_farthest_off_a_site": {"height_A": 0.35, "neighbours_A": {"Cu": [2.28, 2.31, 2.45], "Ti": [2.31, 2.36, 2.37]}, "next_atom_beyond_those_A": 2.83, "Voronoi_volume_A3": 12.4, "from_the_nearest_Cu_site_A": 1.96}, "Mg_to_that_A": 2.83, "host_atoms_well_off_their_sites": 1, "over_the_lowest_form_eV": {"r²SCAN": 0.0}}, {"form": "B", "Mg": {"height_A": -1.22, "neighbours_A": {"Cu": [2.42, 2.53, 2.53, 2.53, 2.55, 2.56, 2.59, 2.64, 2.72, 2.78], "Ti": [2.99, 3.05]}, "next_atom_beyond_those_A": 3.4, "Voronoi_volume_A3": 13.1, "from_the_nearest_Cu_site_A": 0.18}, "Cu_atom_farthest_off_a_site": {"height_A": 0.47, "neighbours_A": {"Ti": [2.29, 2.33, 2.35], "Cu": [2.31, 2.38], "Mg": [2.42]}, "next_atom_beyond_those_A": 2.74, "Voronoi_volume_A3": 12.6, "from_the_nearest_Cu_site_A": 2.1}, "Mg_to_that_A": 2.42, "host_atoms_well_off_their_sites": 1, "over_the_lowest_form_eV": {"r²SCAN": 0.03}}, {"form": "C", "Mg": {"height_A": -3.22, "neighbours_A": {"Cu": [2.5, 2.54, 2.56, 2.57, 2.58, 2.58, 2.6, 2.61, 2.61, 2.62, 2.63, 2.7]}, "next_atom_beyond_those_A": 3.4, "Voronoi_volume_A3": 12.3, "from_the_nearest_Cu_site_A": 0.07, "moment_muB": 0.0}, "Cu_atom_farthest_off_a_site": {"height_A": 0.4, "neighbours_A": {"Ti": [2.28, 2.29, 2.34], "Cu": [2.29, 2.32, 2.33]}, "next_atom_beyond_those_A": 2.76, "Voronoi_volume_A3": 12.1, "from_the_nearest_Cu_site_A": 2.04}, "Mg_to_that_A": 4.51, "host_atoms_well_off_their_sites": 1, "over_the_lowest_form_eV": {"r²SCAN": 0.04}}, {"form": "D", "Mg": {"height_A": -1.13, "neighbours_A": {"Cu": [2.52, 2.53, 2.54, 2.58, 2.64, 2.64, 2.68, 2.7, 2.72, 2.84], "Ti": [2.91, 2.91, 3.05]}, "next_atom_beyond_those_A": 3.52, "Voronoi_volume_A3": 13.6, "from_the_nearest_Cu_site_A": 0.2}, "Cu_atom_farthest_off_a_site": {"height_A": 0.36, "neighbours_A": {"Cu": [2.27, 2.32, 2.45], "Ti": [2.3, 2.35, 2.39]}, "next_atom_beyond_those_A": 2.84, "Voronoi_volume_A3": 12.4, "from_the_nearest_Cu_site_A": 1.96}, "Mg_to_that_A": 2.84, "host_atoms_well_off_their_sites": 1, "over_the_lowest_form_eV": {"r²SCAN": 0.05}}, {"form": "E", "Mg": {"height_A": -1.21, "neighbours_A": {"Cu": [2.41, 2.51, 2.53, 2.54, 2.55, 2.56, 2.58, 2.66, 2.71, 2.77], "Ti": [3.02, 3.05]}, "next_atom_beyond_those_A": 3.44, "Voronoi_volume_A3": 13.1, "from_the_nearest_Cu_site_A": 0.18}, "Cu_atom_farthest_off_a_site": {"height_A": 0.51, "neighbours_A": {"Ti": [2.29, 2.33, 2.34], "Cu": [2.32, 2.4], "Mg": [2.41]}, "next_atom_beyond_those_A": 2.72, "Voronoi_volume_A3": 12.6, "from_the_nearest_Cu_site_A": 2.12}, "Mg_to_that_A": 2.41, "host_atoms_well_off_their_sites": 1, "over_the_lowest_form_eV": {"r²SCAN": 0.09}}], "main_hops": [{"hop": 1, "between_forms": ["B", "E"], "atoms_that_move_A": [["Mg", 2.55], ["Cu", 2.33], ["Cu", 2.32], ["Ti", 0.98]], "Mg_at_the_top": {"height_A": -1.39, "neighbours_A": {"Cu": [2.4, 2.43, 2.5, 2.52, 2.53, 2.57, 2.64, 2.64, 2.77], "Ti": [2.8]}, "next_atom_beyond_those_A": 3.03, "Voronoi_volume_A3": 13.0, "moment_muB": -0.0}, "top_over_its_two_ends_eV": {"r²SCAN": [0.93, 0.87]}, "top_over_the_lowest_form_eV": {"r²SCAN": 0.96}}], "lowest_route_along_[-101]": {"hops_in_a_repeat": 3, "repeat_A": {"[-101]": 2.53, "[1-21]": 4.38}, "highest_hop": 1, "migration_barrier_eV": {"r²SCAN": 0.96, "PBEsol": 1.06, "RPBE": 0.87}}, "lowest_route_along_[1-21]": {"hops_in_a_repeat": 3, "repeat_A": {"[-101]": 2.53, "[1-21]": 4.38}, "highest_hop": 1, "migration_barrier_eV": {"r²SCAN": 0.96, "PBEsol": 1.06, "RPBE": 0.87}}}], "result": {"in the perfect crystal": {"carried_in_r²SCAN_by": "Mg in place of Cu, with one Cu vacancy", "activation_energy_eV": {"r²SCAN": 1.79, "PBEsol": 1.88, "RPBE": 1.54}}, "along [-101]": {"carried_in_r²SCAN_by": "Mg in place of Cu, with one Cu vacancy", "activation_energy_eV": {"r²SCAN": 1.61, "PBEsol": 1.68, "RPBE": 1.39}}, "along [1-21]": {"carried_in_r²SCAN_by": "Mg in place of Cu, with one Cu vacancy", "activation_energy_eV": {"r²SCAN": 1.61, "PBEsol": 1.68, "RPBE": 1.39}}, "segregation_energy_eV_negative_if_bound": {"r²SCAN": 0.0, "PBEsol": -0.03, "RPBE": -0.06}, "easiest_top_over_the_lowest_state_in_the_perfect_crystal_eV": {"r²SCAN": 1.61, "PBEsol": 1.64, "RPBE": 1.33}, "easiest_direction_less_the_perfect_crystal_eV": {"r²SCAN": -0.18, "PBEsol": -0.2, "RPBE": -0.15}, "agreement": "The methods agree on the sign. In r²SCAN, PBEsol and RPBE the activation energy is lower along the interface. They span 0.05 eV, or 25% of the largest.", "with_the_segregation_energy_counted": {"about": "That difference plus the segregation energy is the change in the activation energy of the flux of Mg, while it's dilute and in equilibrium with the perfect crystal. A strongly bound one soon fills its sites, and then gains less.", "easiest_direction_less_the_perfect_crystal_eV": {"r²SCAN": -0.18, "PBEsol": -0.24, "RPBE": -0.21}, "agreement": "The methods agree on the sign. In r²SCAN, PBEsol and RPBE that flux has a lower activation energy along the interface. They span 0.06 eV, or 25% of the largest."}, "log10_rates": {"about": "The common logarithm of (kT/h) exp(−E/kT), per second, with that activation energy as E. The prefactor is assumed, and entropies and correlation are left out, so it may be off by a few powers of ten.", "at_100_C": {"easiest direction": {"r²SCAN": -8.9, "PBEsol": -9.8, "RPBE": -5.9, "spread": 3.9}, "perfect crystal": {"r²SCAN": -11.3, "PBEsol": -12.5, "RPBE": -7.9, "spread": 4.6}}, "at_400_C": {"easiest direction": {"r²SCAN": 1.1, "PBEsol": 0.6, "RPBE": 2.7, "spread": 2.1}, "perfect crystal": {"r²SCAN": -0.3, "PBEsol": -0.9, "RPBE": 1.6, "spread": 2.5}}}}, "structures": {"of": "Mg in place of Cu, with one Cu vacancy, at the interface, relaxed in r²SCAN", "cell_A": [[7.5846, 4.379, 0.0], [-7.5846, 4.379, 0.0], [0.0, 0.0, 23.9018]], "interface_at_z_A": 11.95, "symbols": "Ti Ti Ti Ti Ti Ti Ti Ti Ti Cu Cu Cu Cu Cu Cu Cu Cu Cu Cu Cu Cu Ti Ti Ti Ti Ti Ti Ti Ti Ti Ti Ti Ti Ti Ti Ti Ti Ti Ti Ti Ti Ti Ti Ti Ti Ti Ti Ti Cu Cu Cu Cu Cu Cu Cu Cu Cu Cu Cu Cu Cu Cu Cu Cu Cu Cu Cu Cu Cu Cu Cu Cu Cu Cu Cu Cu Cu Cu Cu Cu Cu Cu Cu Cu Cu Cu Cu Cu Cu Cu Cu Cu Cu Cu Cu Cu Cu Cu Cu Cu Cu Cu Cu Cu Cu Cu Cu Cu Cu Cu Cu Cu Cu Cu Cu Cu Cu Cu Mg", "lowest_form_A": [[1.73, 2.94, 19.98], [-0.8, 1.48, 19.98], [1.73, 0.02, 19.99], [-0.8, 7.32, 19.98], [-3.32, 5.86, 19.98], [-0.8, 4.4, 19.99], [4.26, 7.32, 19.98], [1.73, 5.86, 19.98], [4.26, 4.4, 19.99], [0.47, 2.21, 22.22], [1.73, 0.02, 22.43], [4.26, 0.02, 22.22], [3.0, 2.22, 22.22], [-2.05, 6.59, 22.22], [-0.8, 4.4, 22.43], [1.73, 4.4, 22.22], [0.47, 6.6, 22.22], [3.0, 6.59, 22.22], [4.26, 4.4, 22.43], [6.78, 4.4, 22.22], [5.52, 6.6, 22.22], [2.68, 1.29, 13.18], [0.16, -0.12, 13.12], [0.24, 2.73, 12.46], [1.72, 2.84, 15.26], [-0.69, 1.47, 15.24], [1.8, -0.1, 15.4], [2.6, 1.44, 17.74], [0.08, -0.0, 17.74], [0.07, 2.92, 17.69], [0.12, 5.7, 13.1], [-2.34, 4.24, 13.09], [-2.45, 7.27, 13.1], [-0.77, 7.23, 15.34], [-3.21, 5.8, 15.34], [-0.68, 4.22, 15.25], [0.05, 5.81, 17.74], [-2.43, 4.37, 17.74], [-2.46, 7.31, 17.77], [5.19, 5.78, 13.11], [2.66, 4.3, 13.16], [2.6, 7.22, 13.1], [4.27, 7.26, 15.34], [1.79, 5.82, 15.37], [4.35, 4.3, 15.37], [5.13, 5.82, 17.74], [2.61, 4.36, 17.75], [2.6, 7.3, 17.76], [1.7, 1.56, 0.48], [0.46, 3.72, 0.5], [-2.1, 3.72, 0.49], [-0.83, 1.54, 0.45], [2.94, 0.86, 2.54], [1.68, 3.04, 2.57], [-0.85, 3.04, 2.55], [0.41, 0.86, 2.54], [4.18, 0.18, 4.6], [2.92, 2.36, 4.63], [0.39, 2.36, 4.63], [1.65, 0.18, 4.61], [-2.16, 3.88, 6.64], [-0.89, 1.68, 6.7], [1.63, 1.67, 6.71], [0.37, 3.87, 6.71], [-0.98, 3.18, 8.73], [0.3, 0.94, 8.76], [2.9, 0.97, 8.77], [1.59, 0.5, 10.91], [4.11, 0.38, 10.87], [3.03, 2.61, 11.06], [-0.82, 5.93, 0.48], [-2.07, 8.1, 0.5], [-4.64, 8.1, 0.49], [-3.35, 5.92, 0.45], [0.42, 5.24, 2.54], [-0.85, 7.42, 2.56], [-3.38, 7.42, 2.55], [-2.11, 5.24, 2.54], [1.66, 4.55, 4.63], [0.4, 6.74, 4.61], [-2.14, 6.74, 4.62], [-0.87, 4.55, 4.61], [-4.69, 8.24, 6.71], [-3.43, 6.06, 6.69], [-0.89, 6.06, 6.67], [-2.16, 8.25, 6.68], [-3.42, 7.56, 8.78], [-2.16, 5.36, 8.73], [0.34, 5.44, 8.77], [-0.9, 7.58, 8.73], [-2.04, 6.83, 10.74], [-0.84, 4.68, 10.83], [1.62, 4.89, 10.97], [0.42, 7.06, 10.89], [4.23, 5.93, 0.48], [2.99, 8.1, 0.5], [0.42, 8.1, 0.49], [1.7, 5.92, 0.45], [5.47, 5.24, 2.54], [4.21, 7.42, 2.56], [1.68, 7.42, 2.54], [2.94, 5.24, 2.54], [6.71, 4.55, 4.62], [5.45, 6.74, 4.61], [2.92, 6.74, 4.61], [4.18, 4.55, 4.62], [0.37, 8.24, 6.66], [1.64, 6.06, 6.69], [4.16, 6.05, 6.67], [2.9, 8.25, 6.66], [1.62, 7.59, 8.74], [2.89, 5.38, 8.76], [5.39, 5.38, 8.76], [4.16, 7.58, 8.7], [2.97, 6.94, 10.7], [4.16, 4.73, 10.9], [6.63, 4.79, 10.89], [5.45, 6.98, 10.85], [1.53, 3.14, 9.07]], "top_of_the_easiest_route_A": [[1.73, 2.94, 19.98], [-0.8, 1.48, 19.98], [1.73, 0.02, 19.99], [-0.8, 7.32, 19.98], [-3.32, 5.86, 19.98], [-0.8, 4.4, 19.99], [4.26, 7.32, 19.98], [1.73, 5.86, 19.98], [4.26, 4.4, 19.99], [0.47, 2.21, 22.22], [1.73, 0.02, 22.43], [4.26, 0.02, 22.22], [3.0, 2.22, 22.22], [-2.05, 6.59, 22.22], [-0.8, 4.4, 22.43], [1.73, 4.4, 22.22], [0.47, 6.6, 22.22], [3.0, 6.59, 22.22], [4.26, 4.4, 22.43], [6.78, 4.4, 22.22], [5.52, 6.6, 22.22], [2.54, 1.47, 13.13], [0.07, 0.02, 13.08], [-0.04, 2.97, 13.1], [1.69, 2.99, 15.3], [-0.81, 1.47, 15.33], [1.68, 0.01, 15.37], [2.56, 1.48, 17.74], [0.05, 0.02, 17.76], [0.03, 2.94, 17.75], [-0.02, 5.83, 13.2], [-2.47, 4.35, 13.12], [-2.54, 7.32, 13.05], [-0.85, 7.37, 15.33], [-3.31, 5.84, 15.33], [-0.85, 4.37, 15.4], [0.03, 5.86, 17.74], [-2.48, 4.4, 17.76], [-2.5, 7.33, 17.74], [5.03, 5.81, 13.13], [2.55, 4.39, 12.94], [2.52, 7.36, 13.13], [4.24, 7.33, 15.36], [1.75, 5.83, 15.32], [4.17, 4.35, 15.31], [5.08, 5.84, 17.74], [2.58, 4.4, 17.74], [2.56, 7.33, 17.76], [1.75, 1.51, 0.48], [0.51, 3.67, 0.48], [-2.06, 3.67, 0.48], [-0.77, 1.49, 0.44], [3.03, 0.76, 2.53], [1.77, 2.96, 2.54], [-0.76, 2.95, 2.51], [0.51, 0.76, 2.54], [4.3, 0.04, 4.59], [3.04, 2.23, 4.59], [0.53, 2.22, 4.57], [1.78, 0.03, 4.63], [-2.0, 3.69, 6.62], [-0.7, 1.51, 6.66], [1.79, 1.51, 6.66], [0.6, 3.71, 6.56], [0.6, 0.76, 8.75], [3.07, 0.83, 8.73], [1.98, 2.99, 8.68], [0.75, 2.26, 10.85], [1.89, 0.14, 10.92], [4.3, 0.14, 10.78], [3.22, 2.42, 10.84], [-0.77, 5.89, 0.48], [-2.02, 8.04, 0.48], [-4.58, 8.05, 0.48], [-3.3, 5.87, 0.44], [0.51, 5.15, 2.53], [-0.75, 7.32, 2.56], [-3.29, 7.33, 2.52], [-2.03, 5.14, 2.52], [1.82, 4.44, 4.58], [0.53, 6.6, 4.64], [-2.01, 6.6, 4.59], [-0.74, 4.41, 4.56], [-4.48, 8.1, 6.63], [-3.28, 5.91, 6.64], [-0.76, 5.82, 6.62], [-1.94, 8.06, 6.68], [-3.12, 7.42, 8.71], [-2.12, 5.2, 8.69], [-0.08, 6.34, 8.84], [-1.81, 6.69, 10.71], [-0.73, 4.59, 11.0], [1.64, 4.61, 10.54], [0.71, 6.84, 11.06], [4.29, 5.89, 0.48], [3.03, 8.05, 0.49], [0.48, 8.04, 0.5], [1.76, 5.87, 0.45], [5.58, 5.14, 2.53], [4.3, 7.33, 2.56], [1.77, 7.32, 2.56], [3.05, 5.15, 2.53], [6.86, 4.41, 4.62], [5.59, 6.6, 4.59], [3.05, 6.6, 4.64], [4.34, 4.42, 4.59], [0.53, 8.02, 6.78], [1.77, 5.88, 6.78], [4.36, 5.89, 6.66], [3.07, 8.07, 6.69], [1.98, 7.41, 8.84], [3.16, 5.19, 8.71], [5.67, 5.22, 8.71], [4.41, 7.36, 8.74], [3.23, 6.59, 10.86], [4.42, 4.5, 10.84], [6.86, 4.53, 10.74], [5.74, 6.77, 10.89], [-0.52, 3.24, 8.77]]}, "notes_on_the_results": {"doubts": ["For Mg in place of Cu, with one Cu vacancy, at the interface: in its lowest form the two sides have sheared by 0.4 Å, which one defect couldn't do to a wide interface, so its energy depends on the cell's coverage.", "For Mg as an interstitial, or on a site beside an interstitial Cu atom, at the interface: in this narrow cell its displaced atoms can form a row that closes on its own image, which is no lone defect. Such forms were set aside, with the hops whose proposed paths pass them, though one such form lies 1.01 eV lower in r²SCAN, at the relaxations' settings. ", "For Mg as an interstitial, or on a site beside an interstitial Cu atom, at the interface: at its highest point in either direction the two sides have sheared by 0.4 Å, which one defect couldn't do to a wide interface, so that barrier may depend on the cell's width.", "For Mg as an interstitial, or on a site beside an interstitial Cu atom, at the interface: the host can rebuild around it into a structure that is 0.29 eV lower in r²SCAN, at the relaxations' settings. That was set aside, so its forms here are only metastable, and a route through rebuilt ones might have a lower top.", "For Mg as an interstitial, or on a site beside an interstitial Cu atom, at the interface: its highest hop along [-101] moves 4 atoms at once, by 8.2 Å in all, in a cell only 8.8 Å wide, so its barrier may depend on that width.", "For Mg as an interstitial, or on a site beside an interstitial Cu atom, at the interface: its highest hop along [1-21] moves 4 atoms at once, by 8.2 Å in all, in a cell only 8.8 Å wide, so its barrier may depend on that width."]}, "run_times": ["search for forms and paths on the learned potential PET-MAD, 31 runs (107 to 121 atoms): 2 to 4,138 s each on 8 vCPUs (AMD EPYC, Intel Xeon).", "search for forms and paths on the learned potential PET-MAD, 3 runs (119 to 121 atoms): 1,103 to 2,400 s each on 16 vCPUs (AMD EPYC, Intel Xeon).", "force constants on the learned potential PET-MAD, from which DFT's optimiser starts, 25 runs (119 to 121 atoms): 36 to 298 s each on 8 vCPUs (AMD EPYC, Intel Xeon).", "r²SCAN relaxations of forms, paths and saddles in the DFT code, 33 runs (119 to 121 atoms): 9 to 310 s each on one H100.", "r²SCAN single point, with a search for lower electronic states, in the DFT code, 22 runs (107 to 121 atoms): 37 to 125 s each on one H100.", "PBEsol stresses of the perfect crystal, for its lattice, in the DFT code (1 atoms): 4 s on 16 vCPUs (AMD EPYC).", "PBEsol single point, with a search for lower electronic states, in the DFT code, 8 runs (119 to 121 atoms): 23 to 27 s each on one H100.", "RPBE stresses of the perfect crystal, for its lattice, in the DFT code (1 atoms): 5 s on 16 vCPUs (AMD EPYC).", "RPBE single point, with a search for lower electronic states, in the DFT code, 8 runs (119 to 121 atoms): 26 to 35 s each on one H100.", "r²SCAN single point, with a search for lower electronic states, in the DFT code (120 atoms): 58 s on one H200.", "PBEsol single point, with a search for lower electronic states, in the DFT code (120 atoms): 21 s on one H200.", "RPBE single point, with a search for lower electronic states, in the DFT code (120 atoms): 23 s on one H200.", "r²SCAN relaxations of forms, paths and saddles in the DFT code, 5 runs (107 to 108 atoms): 139 to 314 s each on 8 vCPUs (AMD EPYC, AMD EPYC 9755, Intel Xeon).", "PBEsol single point, with a search for lower electronic states, in the DFT code, 4 runs (107 to 108 atoms): 311 to 747 s each on 8 vCPUs (AMD EPYC, AMD EPYC 9755).", "RPBE single point, with a search for lower electronic states, in the DFT code, 4 runs (107 to 108 atoms): 339 to 674 s each on 8 vCPUs (AMD EPYC, AMD EPYC 9755).", "r²SCAN single point, with a search for lower electronic states, in the DFT code (108 atoms): 371 s on 16 vCPUs (AMD EPYC)."]}